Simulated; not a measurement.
{"step": "MoCpCl* → MoCl* + (Cp)*", "abbreviations": {"Cp": "cyclopentadienyl, C5H5"}, "face": "Mo(110)", "about": "Part of a network of reactions for the thermal atomic layer deposition of Mo on itself. The slab was cut from the crystal at rev-vdW-DF2's lattice (a = 3.149 Å), and is 6.7 Å thick, with its lowest 50% of atoms held. In rev-vdW-DF2's tests of this slab with Cl, CO and an adatom, a finer k-mesh than the energies' moved an energy of adsorption by up to 0.03 eV (1.5%), a wider cell (where the site was the same) by 0.02 eV (0.8%), and more held layers by 0.02 eV (0.9%), where the percentages are of those energies' mean size. ", "method": "Plane-wave PAW DFT in our DFT code. rev-vdW-DF2 made the structures and vibrations, from starts that learned potentials proposed, and r²SCAN+rVV10, optB88-vdW and RPBE are single points on those structures. optB88-vdW is close kin to rev-vdW-DF2, so their agreement shows little, and RPBE has no dispersion, so it binds large fragments too weakly. A star marks what is adsorbed. Each fragment is alone in its cell on a clean face, where a film that grows is crowded and rough. Energies are electronic, with no zero-point energy unless they say so. The slab is Mo64, with its lowest 32 atoms held, in a cell of 1.12 nm² by 22.5 Å, with a dipole correction. Its k-mesh is 2×2 shifted for structures and 3×3 for energies, which are extrapolated from a Gaussian smearing of 0.2 eV. Each energy had a search for lower electronic states. rev-vdW-DF2's also tested for a magnet, and the other methods have spin only where it found one. Wavenumbers are with the slab held still, so by the reduced mass the stretch of a bond to one of its atoms is too low, by up to about half where that atom is much the lighter. Reactants and products are each at their lowest found, and apart, from runs that aren't among those timed here. Atoms count as bonded within 1.22 times the sum of their covalent radii plus 0.1 Å, and hollows of different stacking aren't told apart.", "search": "The learned potential PET-MAD began 32 scans, and refined the lowest, which it also tried at 24 other places. Another learned potential climbed from 32 copies of the lowest tops. A second search began from a low pose of MoCpCl* that DFT had relaxed. DFT tried 6 of the lowest paths, and a lower one may exist. Moves between sites and conformers are taken to be faster than the step. One calculator jumped between all these structures, which is the likely cause of any warning on its trajectory's energy.", "known_errors": ["Against 15 barriers of small molecules on Ru, Rh, Ir and NiAl, derived from measurements (three are those of functionals that match molecular beams, one of them RPBE), the mean absolute error was 0.41 eV (46% of the mean size) in rev-vdW-DF2, 0.50 (55%) in r²SCAN+rVV10, 0.35 (39%) in optB88-vdW and 0.16 (18%) in RPBE. On average rev-vdW-DF2 put the 7 from the gas 0.56 eV (77%) too low, the 5 splittings on the surface 0.29 eV (31%) too low and the 3 recombinations 0.28 eV (22%) too high. In rev-vdW-DF2, 29 differences between them of over 0.2 eV (0.87 on average) were 58% off, and 86% had the right sign. So rev-vdW-DF2 missed our pass mark (0.2 eV and 25%, with differences under 50% off and 85% right in sign). RPBE met it. Trends between faces are barely tested. No measured case had a halogen, a precursor or a large ligand, or was on Mo or a silicide.", "In all 26 whole reactions that were checked against tabulated enthalpies (of metal halides, carbonyls and RuO₄), all four methods put the way from the gaseous precursor to the film too far uphill, by a mean 1.6 to 1.9 eV a molecule (47% to 57% of the mean size). Their spread doesn't show this error, and how it's shared among the steps is unknown.", "A random 162 steps were searched again on PET-MAD alone, about three times as hard and from another seed. In rev-vdW-DF2 its top was over 0.1 eV lower (about 14% of a typical barrier) in 24, and that much higher in 11. Only 10 of the lower ones were converged saddles that lead to the products, and those were at most 0.5 eV lower.", "As a test of the program alone, VASP made r²SCAN+rVV10 single points on the same structures for 1099 steps of smaller fragments without spin. Its barriers differed from our DFT code's by a mean 0.004 eV (0.6% of their mean size), and by at most 0.03."], "outcome": "The top is a saddle that was converged on DFT's forces, with a negative curvature along its mode. DFT relaxations from its two sides gave the structures before and after it. Those could stop at 0.05 eV/Å, so either may be a shelf and no true minimum.", "top_above_the_reactants_eV": {"rev-vdW-DF2": 0.46, "r²SCAN+rVV10": 0.48, "optB88-vdW": 0.4, "RPBE": 0.37, "range": "0.11 eV, 26% of their mean size (0.08 eV without RPBE)"}, "reaction_energy_eV": {"rev-vdW-DF2": 0.32, "r²SCAN+rVV10": 0.31, "optB88-vdW": 0.27, "RPBE": 0.21, "range": "0.11 eV, 40% of their mean size (0.05 eV without RPBE)", "signs": "agree"}, "rates": {"about": "By transition-state theory, at kT/h over the highest in free energy of the top and the two sides, with no tunnelling, diffusion or count of equivalent paths. Where two fragments meet, a constant is per site, and is to be multiplied by both coverages. The adsorbate's atoms vibrate harmonically on a rigid slab, with imaginary modes and those under 50 cm⁻¹ raised to that, which understates the entropy of what is loosely bound.", "°C": [200, 300, 400], "forward": {"rev-vdW-DF2_zero_point_change_to_the_top_eV": 0.02, "rev-vdW-DF2_prefactor_over_the_top_at_300_°C_per_s": "7.5e+12", "log10_rate_constant_per_s": {"rev-vdW-DF2": [7.7, 8.6, 9.3], "r²SCAN+rVV10": [7.5, 8.4, 9.1], "optB88-vdW": [8.4, 9.2, 9.7], "RPBE": [8.7, 9.4, 10.0], "range": [1.2, 1.0, 0.9], "range_without_RPBE": [0.9, 0.8, 0.6]}}, "backward": {"rev-vdW-DF2_zero_point_change_to_the_top_eV": -0.02, "rev-vdW-DF2_prefactor_over_the_top_at_300_°C_per_s": "4.0e+12", "log10_rate_constant_per_s": {"rev-vdW-DF2": [11.3, 11.5, 11.7], "r²SCAN+rVV10": [11.0, 11.3, 11.5], "optB88-vdW": [11.4, 11.7, 11.8], "RPBE": [11.1, 11.4, 11.6], "range": [0.4, 0.4, 0.3], "range_without_RPBE": [0.4, 0.4, 0.3]}}}, "in_rev-vdW-DF2": {"apart": {"MoCpCl*": "Mo to 4 Mo; C to 2 Mo (×2); C to 1 Mo (×3); Cl to 1 Mo", "MoCl*": "Mo to 4 Mo; Cl to 1 Mo", "(Cp)*": "C to 2 Mo (×4); C to 1 Mo"}, "along_the_path": {"before": {"eV_against_the_top_on_the_structures_mesh": -0.41, "parting_Mo1–C4_Å": 2.42, "bonded": "Mo to 4 Mo; C to 2 Mo (×2); C to 1 Mo (×3); Cl to 1 Mo"}, "top": {"eV_against_the_top_on_the_structures_mesh": 0.0, "parting_Mo1–C4_Å": 3.44, "bonded": "Mo to 4 Mo; C to 1 Mo (×2); C to 2 Mo (×3); Cl to 1 Mo"}, "after": {"eV_against_the_top_on_the_structures_mesh": -0.16, "parting_Mo1–C4_Å": 3.8, "bonded": "Mo to 4 Mo; C to 1 Mo; C to 2 Mo (×4); Cl to 1 Mo"}}, "at_the_top": {"bonds_to_the_slab_Å": {"Mo1–Mo(s)": [2.4, 2.41, 2.63, 3.01], "C2–Mo(s)": [2.29], "C4–Mo(s)": [2.37], "C6–Mo(s)": [2.35, 2.55], "C8–Mo(s)": [2.32, 2.48], "C10–Mo(s)": [2.41, 2.43], "Cl12–Mo(s)": [2.53]}, "own_bonds_Å": {"C2–C4": 1.45, "C4–C6": 1.45, "C6–C8": 1.51, "C2–C10": 1.46, "C8–C10": 1.49, "Mo1–Cl12": 2.47}, "bader_charge_e": -1.37, "bader_charges_e": {"Mo1": 0.2, "C2": -0.18, "C4": -0.17, "C6": -0.24, "C8": -0.29, "C10": -0.27, "Cl12": -0.62}, "work_function_eV": {"clean": 4.84, "with_it": 4.17}, "d_band_centre_of_the_bonded_atoms_when_clean_eV": -0.21, "largest_move_of_a_slab_atom_Å": 0.24, "wavenumbers_cm-1": "102i 60 78 129 133 151 154 226 248 260 289 324 487 548 635 685 710 738 779 844 875 890 909 952 997 1025 1182 1209 1248 1302 1310 3017 3028 3030 3063 3095", "structure_Å": "Mo1 0.00 0.00 1.85; C2 -4.41 1.40 2.31; H3 -4.90 0.56 2.81; C4 -2.98 1.63 2.40; H5 -2.36 1.02 3.06; C6 -2.72 3.04 2.15; H7 -1.88 3.53 2.64; C8 -4.05 3.75 2.04; H9 -4.17 4.65 2.65; C10 -5.08 2.68 2.09; H11 -6.06 2.85 2.55; Cl12 1.88 -1.37 2.68; Mo(s) 1.65 -1.17 0.16; Mo(s) 0.67 1.44 0.05; Mo(s) -1.14 -1.12 0.04; Mo(s) -2.04 1.51 0.23; Mo(s) -4.78 1.40 0.05; Mo(s) -2.95 3.99 0.01; Mo(s) -5.62 3.99 0.14"}}, "doubts": ["Some of these results are doubtful; see the notes after them."], "notes_on_the_results": {"doubts": ["MoCpCl* has a ring that lies on the slab, and holds its Mo by only one carbon, so it's well on the way to splitting."]}, "run_times": ["a search for a fragment's poses with the learned potential PET-MAD (76 atoms): 453 s on 16 vCPUs (AMD EPYC).", "a search for a step's saddles with the learned potential PET-MAD, 2 runs (76 atoms): 657 to 913 s each on 16 vCPUs (AMD EPYC, Intel Xeon).", "rev-vdW-DF2 search for a saddle and its ends in our DFT code, with the learned potential PET-MAD choosing the steps, 3 runs (76 atoms): 526 to 1,256 s each on 16 vCPUs (AMD EPYC).", "rev-vdW-DF2 relaxation of a slab in our DFT code (64 atoms): 29 s on 16 vCPUs (AMD EPYC).", "rev-vdW-DF2 single point on a slab in our DFT code, with a search for lower electronic states, 3 runs (64 to 76 atoms): 19 to 303 s each on 16 vCPUs (AMD EPYC).", "r²SCAN+rVV10 single point on a slab in our DFT code, with a search for lower electronic states, 2 runs (64 to 76 atoms): 123 to 174 s each on 16 vCPUs (AMD EPYC).", "optB88-vdW single point on a slab in our DFT code, with a search for lower electronic states, 2 runs (64 to 76 atoms): 37 to 253 s each on 16 vCPUs (AMD EPYC, Intel Xeon).", "RPBE single point on a slab in our DFT code, with a search for lower electronic states, 2 runs (64 to 76 atoms): 32 to 121 s each on 16 vCPUs (AMD EPYC, Intel Xeon).", "searches for saddles and their ends with a learned potential, and not DFT (76 atoms): 7 s on one shared H100.", "rev-vdW-DF2 force constants of an adsorbate by finite differences in our DFT code, 2 runs (76 atoms): 557 to 848 s each on 16 vCPUs (AMD EPYC)."]}